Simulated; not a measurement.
{"formula": "Ag2MgSnS4", "space_group": "P-42m", "property": "surface energy and band edges", "of": {"face": "(0 0 1)", "termination": "half a plane of Ag, with 2 S at 1.59 Å beneath it as cut"}, "method": {"name": "r²SCAN on a slab, with HSE06 for the band edges that are marked so", "program": "dft", "known_error": "In our tests on ten faces, ionisation energies were on average 0.4 eV off in HSE06 and 0.8 in r²SCAN, and up to 1.1 and 1.7 too low (MgO), and seven faces' affinities 0.3 and 0.4 eV off on average, and up to 0.9 and 1.2; the surface energy is untested."}, "notes": ["The cut leaves half of one plane on each side, and a face that ends in a whole plane can have very different values.", "The cut breaks 12.5 Ag–S (2.55 Å) bonds per nm², for the two new faces together.", "The slab is bare and stoichiometric. A learned potential (PET-OMat) chose its cut and starting positions, from which r²SCAN relaxed it, with its middle held. A reconstruction may have been missed.", "The values leave out spin–orbit coupling.", "The remaining notes are on the crystal's structure and ground state.", "r²SCAN puts Cu's and Ag's filled d levels too high, so such a compound's gap is typically 0.6 to 1.1 eV too narrow, and can close."], "caution": "Some of these results are doubtful; see the notes after them.", "structure": {"cell": {"a": 5.65, "c": 5.98}, "sites": [["Ag", "2e", 0.5, 0, 0], ["Mg", "1b", 0.5, 0.5, 0.5], ["Sn", "1c", 0, 0, 0.5], ["S", "4n", 0.2471, 0.2471, 0.2653]], "relaxed_in": "r²SCAN", "starting_structure": "a calculated one, made by putting other elements into a structure from the Materials Project or the Crystallography Open Database and relaxing it with the learned potential PET-OMat", "slab": {"atoms": 32, "thickness_A": 23.9, "surface_cell": {"a": 5.65, "b": 5.65, "gamma": 90.0}}}, "values": {"surface_energy_J_per_m2": 0.31, "ionisation_energy_eV": 5.4, "electron_affinity_eV": 4.46, "ionisation_energy_hse06_eV": 5.82, "electron_affinity_hse06_eV": 4.23, "gap_at_face_eV": 0.94, "tensile_surface_stress_averaged_over_directions_N_per_m": -0.1, "outer_atoms_move_out_from_slab_middle_A": {"Ag": -1.17}}, "ground_state": {"method": "r²SCAN", "program": "dft", "energy_above_hull_meV_per_atom": 22, "magnetic_order": "none"}, "notes_on_the_results": {"notes": ["Relaxing moves Ag atoms by up to 1.2 Å, so the values are of a face that has rearranged, and may no longer end as it was cut.", "The remaining notes are on the crystal's structure and ground state.", "Another structure of this formula, one from Alexandria in space group I-4, lies 17 meV per atom below the crystal."]}, "run_times": {"this_property": ["The learned potential PET-OMat, first guess at the structure, which DFT may not use (8 atoms): 11 s on 4 vCPUs (AMD EPYC).", "The learned potential PET-OMat, screening and relaxations of candidate slabs (at most 128 atoms, 13 faces): 4.6 min on 16 vCPUs (AMD EPYC).", "r²SCAN relaxation in a fixed cell (24 atoms, 16 k-points, cell with vacuum, 5 steps): 25 s on 4 vCPUs (AMD EPYC 9R45).", "r²SCAN single point, 2 runs: 6 s (8 atoms, 150 k-points) and 19 s (24 atoms, 25 k-points, cell with vacuum) on 4 vCPUs.", "r²SCAN relaxation in a fixed cell (32 atoms, 16 k-points, cell with vacuum, 3 steps): 18 s on 16 vCPUs (AMD EPYC).", "r²SCAN single point (32 atoms, 25 k-points, cell with vacuum): 17 s on 16 vCPUs (AMD EPYC).", "r²SCAN single point (24 atoms, 9 k-points, cell with vacuum): 17 s on 4 vCPUs (AMD EPYC).", "r²SCAN single point with band energies (32 atoms, 25 k-points, bands at 20 k-points, cell with vacuum): 33 s on 16 vCPUs (AMD EPYC).", "r²SCAN single point with band energies (8 atoms, 5×5×5 k-mesh, bands at 1 k-point): 8 s on 4 vCPUs (AMD EPYC).", "HSE06 single point with band energies (8 atoms, 5×5×5 k-mesh, bands at 3 k-points): 22 s on 16 vCPUs (AMD EPYC).", "HSE06 single point (24 atoms, 9 k-points, cell with vacuum): 42 s on 16 vCPUs (AMD EPYC).", "Together these used 1.9 vCPU-hours."]}}